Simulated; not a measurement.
{"formula": "Cs2RbGa9", "space_group": "I-4m2", "property": "spin–orbit splittings at the band edges", "method": {"name": "r²SCAN with spin–orbit coupling", "program": "dft", "known_error": "In our tests on 11 semiconductors with no atom heavier than tellurium, r²SCAN's split-off energies were typically 5% under the measured ones (in Carrier and Wei, arXiv:cond-mat/0403409), while its gaps are usually too narrow, and its spin splittings have had only one test against measurement (Sakano et al., arXiv:1205.3005)."}, "notes": ["The bands, and so the gap, were made self-consistent with spin–orbit coupling, with no atom moved.", "Coordinates of k are in the reciprocal axes of the conventional cell."], "caution": "The crystal's structure or ground state is in some doubt; see the notes after the results.", "values": {"r²SCAN_gap_without_the_coupling_eV": 0.36, "r²SCAN_gap_with_the_coupling_eV": 0.35, "valence_top_at": "near k = (0.39, 0, 0.99)", "conduction_bottom_at": "near k = (0.39, 0.39, 1)", "valence_spin_splitting_meV": 30, "conduction_spin_splitting_meV": 2}, "structure": {"cell": {"a": 6.38, "c": 15.066}, "sites": [["Cs", "4e", 0, 0, 0.1231], ["Rb", "2c", 0, 0.5, 0.25], ["Ga", "2d", 0, 0.5, 0.75], ["Ga", "8i", 0.192, 0, 0.3599], ["Ga", "8i", 0.2914, 0, 0.5256]], "relaxed_in": "r²SCAN", "starting_structure": "a calculated one from the Open Quantum Materials Database"}, "ground_state": {"method": "r²SCAN", "program": "dft", "energy_above_hull_meV_per_atom": 0, "magnetic_order": "none"}, "notes_on_the_results": {"notes": ["Without the coupling, neither edge is a threefold level that lies clear of the other bands, so no split-off energy is given.", "Spins at the valence edge: the band's two branches lie 30 meV apart. The edge is a valley away from the k-points at which time reversal makes them meet, so it has no linear coefficient. Of such points the band comes nearest to the edge at the zone-boundary point k = (0.5, 0, 0.5), 373 meV lower, near which its branches part by 2αk, with α of 0.18 eV Å along [2 0 −1] and next to nothing across it.", "Spins at the conduction edge: the band's two branches lie 1.9 meV apart. The edge lies 0.160 Å⁻¹ from the zone-boundary point k = (0.5, 0.5, 0), where time reversal makes them meet, and 116 meV lower than the band there. That is more than the splitting, so the edge has been moved by something else, and no linear coefficient describes it. Close to that point the band's branches part by 2αk, with α of 0.12 eV Å along [0 0 1], under 0.05 along [1 1 0], and next to nothing at right angles to both, which doesn't count as the edge's.", "The remaining notes are on the crystal's structure and ground state.", "In r²SCAN, a gap as narrow as this crystal's is often half the real one, or less."]}, "run_times": {"this_property": ["r²SCAN+SOC single point with band energies (12 atoms, 75 k-points, with a search for the band edges over many further k-points): 40 s on 16 vCPUs (AMD EPYC)."]}}